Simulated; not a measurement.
{"formula": "Mn2CrF6", "space_group": "P4_2/mnm", "property": "relaxed structure and formation energy", "method": {"name": "r²SCAN+U (U = 1.7 eV on Mn and 1 eV on Cr)", "program": "dft", "known_error": "On oxides and halides with a U in our tests, it missed measured formation enthalpies by 0.03 eV per atom and volumes by 1% on average. Its competing phases and elements may have used one too. Put on one zero, their energies agreed within 0.13 meV per atom in nine of ten, but about one magnetic run in fifty ended in another state."}, "notes": ["A learned potential took the relaxation's first steps, and DFT finished it. No distortion of lower symmetry was looked for, except any that an order of spins or orbitals brings, so the crystal may be unstable against one.", "The hull is built from a list of measured and predicted phases of these elements, in the same method. Most of those were relaxed by a learned potential and then loosely by DFT, which in a few left the potential's cell as it was.", "The energies of the metals with a U, and of O₂, F₂ and Cl₂, each have a shift that is fitted to measured formation enthalpies.", "In our tests on fluorides of Cr and Co, the method favoured the metal's higher valence by about 0.2 eV per metal atom, which bears on the energy above the hull.", "A label such as F1 counts that element's sites, in the structure's order.", "The formation energy is relative to Mn's fitted energy, Cr's fitted energy and F₂'s fitted energy.", "Our list of phases has no other structure of this formula, so none was compared.", "In our tests on five chlorides and bromides, the gap in r²SCAN with a U was up to 1.5 eV too narrow. We have tested no fluoride, whose gap may be several eV too narrow.", "r²SCAN+U can choose the wrong magnetic order, or give one to a crystal that really has none."], "caution": "Some of these results are doubtful; see the notes after them.", "values": {"formation_energy_eV_per_atom": -2.846, "energy_above_hull_meV_per_atom": 25, "band_gap_eV": 1.73, "gap_is_direct": true, "least_direct_gap_eV": 1.73, "density_g_per_cm3": 3.92, "volume_Å3_per_atom": 12.98, "magnetic_order": "antiferromagnetic", "kind_of_order_is_decided_in_this_method": true, "net_moment_μB_per_formula_unit": 0.0, "dimensions_of_bonding": 3, "is_polar": false, "nearest_neighbours_Å": {"Cr–F": 2.0, "Mn–F": 2.07}, "neighbours": {"Mn": "6 F (2 at 2.07, 2 at 2.13 and 2 at 2.19 Å) [MnF₆ octahedron, angles 77 to 102°]", "Cr": "6 F (2 at 2.00 and 4 at 2.17 Å) [CrF₆ octahedron, angles 75 to 105°]", "F1": "1 Cr at 2.00 Å and 2 Mn at 2.19 Å", "F2": "2 Mn at 2.07 and 2.13 Å and 1 Cr at 2.17 Å"}, "shortest_distances_of_other_pairs_Å": {"Mn–Mn": 3.39, "Mn–Cr": 3.39}, "lowest_mixture_of_other_formulas": [{"formula": "MnF2", "space_group": "P4_2/mnm", "share_of_atoms": 0.667, "formation_energy_eV_per_atom": -2.953, "structure_is_from": "the Materials Project"}, {"formula": "CrF3", "space_group": "R-3c", "share_of_atoms": 0.296, "formation_energy_eV_per_atom": -3.044, "structure_is_from": "the Materials Project"}, {"formula": "Cr", "share_of_atoms": 0.037}], "energy_above_that_mixture_meV_per_atom": 25}, "structure": {"cell": {"a": 4.79, "c": 10.18}, "sites": [["Mn", "4e", 0, 0, 0.3334], ["Cr", "2a", 0, 0, 0], ["F", "4f", 0.2955, 0.2955, 0], ["F", "8j", 0.305, 0.305, 0.3309]], "relaxed_in": "r²SCAN+U (U = 1.7 eV on Mn and 1 eV on Cr)", "before_relaxation": {"source": "a calculated one from the Alexandria database", "space_group": "P4_2/mnm", "cell": {"a": 4.884, "c": 10.247}, "sites": [["Mn", "4e", 0, 0, 0.3331], ["Cr", "2a", 0, 0, 0], ["F", "4f", 0.2969, 0.2969, 0], ["F", "8j", 0.3042, 0.3042, 0.3308]]}}, "notes_on_the_results": {"notes": ["Through its 6 F, Mn shares edges with 1 Mn and 1 Cr, and corners with 4 Mn (Mn–F–Mn 129°) and 4 Cr. Through its 6 F, Cr shares edges with 2 Mn, and corners with 8 Mn.", "The relaxed crystal is itself among the listed phases, one from Alexandria.", "The lowest calculated mixture of competing phases rests on the fitted energy of Cr, with which that metal's compounds are usually off by 0.1 eV for each of its atoms, and seldom by over 0.3. Alloys and other metal-rich compounds of Cr are left out in r²SCAN+U, and one of them might lower the mixture.", "Occupations of the d shells' natural orbitals, out of 1 for each spin, with U = 1 eV on Cr and 1.7 eV on Mn: Mn, majority 1.00 × 3, 0.99 × 2 and minority 0.08, 0.06, 0.03, 0.02 × 2; Cr, majority 0.99, 0.98 × 3, 0.15 and minority 0.11, 0.07, 0.04 × 2, 0.03.", "The electrons with a U may settle in several states, and this is the lowest that a search found in this cell.", "The band gap is direct, at Γ. The valence bands are as high at M, to within 0.01 eV."]}, "run_times": {"relaxation_and_ground_state": ["The learned potential PET-OMat, first guess at the structure, which DFT may not use (18 atoms): 7 s on 4 vCPUs (AMD EPYC).", "r²SCAN+U single point, 20 runs (spin-polarised): from 10 s (18 atoms, 32 k-points, light settings) to 33 s (18 atoms, 75 k-points, light settings) on 4 vCPUs (AMD EPYC), summing to 6.8 min.", "r²SCAN+U single point, 7 runs (spin-polarised): from 13 s (36 atoms, 32 k-points, light settings) to 23 s (18 atoms, 192 k-points) on 16 vCPUs (AMD EPYC), summing to 1.9 min.", "r²SCAN+U search for the lowest filling of the orbitals, 2 runs (18 atoms, 18 k-points, spin-polarised, light settings): 15 to 37 s each on 4 vCPUs (AMD EPYC).", "r²SCAN+U relaxation (18 atoms, 75 k-points, spin-polarised, 6 steps): 16 s on 16 vCPUs (AMD EPYC).", "r²SCAN+U single point with band energies, 2 runs (18 atoms, 192 k-points, spin-polarised): 16 s (bands at 32 k-points) and 22 s (bands at 66 k-points) on 16 vCPUs (AMD EPYC).", "Together these used 76 vCPU-minutes."]}}